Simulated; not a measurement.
{"formula": "Rb2CdNp2Se6", "space_group": "C2/m", "property": "refractive index and optical absorption", "method": {"name": "r²SCAN+rVV10 by independent particles, moved to HSE06's gap, without excitons, local fields, phonons or spin–orbit coupling", "program": "dft", "known_error": "We have no test on magnets, and in our tests on 54 other crystals with direct gaps over 1.2 eV, it missed the refractive index measured below the gap by 3% on average."}, "notes": ["Spin–orbit coupling, which is left out, splits a partly filled f shell, and may change the gap and this spectrum markedly.", "The onsets share the error of HSE06's gap. We have no test on such magnets, and in our tests on four magnetic dioxides of actinides HSE06 missed the measured gap by 0.3 eV on average.", "The remaining notes are on the crystal's structure and ground state.", "A partly filled 5f shell has several states in r²SCAN, and a calculation can end in one that is up to 0.1 eV per atom above the lowest, with another gap and another ranking of the magnetic orders.", "The ground state's moments on neptunium are the spins alone, without the orbital moments that spin–orbit coupling brings. The real moments on neptunium, and their order, may be quite different, or they may vanish.", "r²SCAN puts the filled 5f levels of neptunium too high and the empty ones too low, so the real gap may be much wider than r²SCAN's.", "r²SCAN+rVV10 can choose the wrong magnetic order, or give one to a crystal that really has none."], "caution": "Some of these results are doubtful; see the notes after them.", "structure": {"cell": {"a": 7.19, "b": 12.37, "c": 8.349, "beta": 105.65}, "sites": [["Rb", "4g", 0, 0.162, 0], ["Cd", "2c", 0, 0, 0.5], ["Np", "4h", 0, 0.3333, 0.5], ["Se", "4i", 0.2721, 0, 0.3092], ["Se", "8j", 0.2337, 0.1711, 0.6945]], "relaxed_in": "r²SCAN+rVV10", "starting_structure": "a calculated one from the Alexandria database"}, "values": {"refractive_index_at_long_wavelengths": 2.34, "electronic_permittivity": 5.47, "refractive_index_at_589_nm": 2.6, "refractive_index_at_589_nm_by_polarisation": {"perpendicular to the ab plane": 2.27, "along a": 2.75, "along b": 2.76}, "birefringence_at_long_wavelengths": 0.287, "birefringence_at_589_nm": 0.495, "abbe_number": null, "onset_of_direct_absorption_at_1_per_μm_eV": 2.26, "onset_above_band_gap_eV": 0.23, "onset_of_direct_absorption_at_10_per_μm_eV": 2.67, "direct_absorption_at_589_nm_per_μm": 0.33, "efficiency_of_an_ideal_solar_cell_0.5_μm_thick_by_direct_absorption_percent": 16.1}, "ground_state": {"method": "r²SCAN+rVV10", "program": "dft", "energy_above_hull_meV_per_atom": 51, "magnetic_order": "antiferromagnetic"}, "notes_on_the_results": {"notes": ["Every transition is moved up by 1.16 eV, which makes the least direct gap 2.08 eV, as in HSE06. The band gap in HSE06 is 2.02 eV, and without phonons nothing is absorbed between the two.", "The transition across r²SCAN+rVV10's least direct gap is forbidden or nearly so: its Kane energy 2|p|²/m is under 0.01 eV. The first transition at that point whose mean Kane energy is 1 eV or more lies 2.33 eV higher.", "Some polarisation reaches 1 per μm at 2.25 eV, and at 2.61 eV all of them do, a spread of 0.36 eV. The first polarisation lies along b and the last nearly perpendicular to the ab plane, 90° apart.", "Up to 9 eV, the mean ε₂, smoothed by 0.1 eV, has peaks of 4.3 at 3.9 eV, 5.7 at 5.3 eV and 5.9 at 8.0 eV.", "Light of 589 nm lies above the direct gap, so the index there is the real part of a complex one, which we haven't tested and which can change fast with the wavelength. The mean index rises by 0.2244 from 656 to 486 nm, for an Abbe number of 7.2, which doesn't count, since the crystal absorbs at or near those wavelengths.", "Sunlight (AM1.5G) offers 14.1 mA/cm² above the band gap of 2.02 eV, of which a film 500 nm thick on a mirror, with no reflection at its front, absorbs 10.2 by direct transitions. With only the radiative loss of a perfect absorber with that gap, a film's efficiency would be 16.1%. That is as uncertain as the absorption near the edge.", "The shift exceeds the gap that it corrects, so the strength of the absorption near the edge is uncertain. Where that absorption is strong, the index is uncertain too, even at long wavelengths. In a magnet one shift for all transitions is crude, and those within an ion's own shell, which colour many such crystals, are missing. With Np, spin–orbit coupling could lower the edge by anything from almost nothing to about 1.2 eV, and no value from this spectrum is corrected for that. If p, d or f levels of Np form a band edge, spin–orbit coupling mixes them, which can brighten a weak or forbidden transition, though not one that parity forbids, and can shrink the spread between polarisations. r²SCAN+rVV10 misplaces the f levels of Np, so the transitions from or to them are unreliable."]}, "run_times": {"this_property": ["HSE06 single point with band energies, 2 runs (22 atoms, 12 k-points, bands at 6 k-points, spin-polarised): 12 to 23 min each on 32 vCPUs (Intel Xeon).", "PBEsol+U single point, 2 runs (22 atoms, 4 k-points, spin-polarised): 30 s to 1.8 min each on 4 vCPUs (Intel Xeon).", "PBEsol+U search for the lowest filling of the orbitals (22 atoms, 4 k-points, spin-polarised, light settings): 17 min on 4 vCPUs (Intel Xeon).", "r²SCAN+rVV10 single point with independent-particle optics, 2 runs (22 atoms, 147 k-points, spin-polarised): 9.7 min (1 k-point for the optics, 84 empty bands) and 3.4 h (171 empty bands, k·p interpolation between the k-points) on 16 vCPUs (Intel Xeon).", "Together these used 77 vCPU-hours."]}}